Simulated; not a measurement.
{"formula": "Fe5Ge3", "space_group": "Cmcm", "property": "electric field gradients and quadrupole couplings", "method": {"name": "r²SCAN", "program": "dft", "known_error": "In our tests on 74 crystals, none a known magnet or with a U, 83 quadrupole couplings lay typically 10% from the measured ones, but small ones can be far off, and in four salts with nearly degenerate d orbitals Fe's Mössbauer splittings were mostly 1.6 to 3 times too large."}, "notes": ["The gradients are for atoms at rest. Vzz is the tensor's principal value of largest size. A coupling is the size of eQVzz/h, for the isotope's tabulated quadrupole moment Q (Stone, IAEA, INDC(NDS)-0833, 2021). A site's number counts its element's sites in the structure's order.", "The gradients are those of the magnetic state, whose order, uneven filling of the orbitals or slight distortion can give a site a gradient or an asymmetry that the structure's symmetry forbids. Where it makes a site's atoms differ, the largest is given. An NQR line leaves out the hyperfine field of that order, which would split it.", "The remaining notes are on the crystal's structure and ground state.", "r²SCAN puts the magnetic metals Cr, Fe and Co too low in energy beside many of their compounds, so one that has been made can seem unstable, most of all where that element is among its competing phases.", "r²SCAN can give a metal moments that are too large, or that the real one lacks, and can choose the wrong order."], "caution": "Some of these results are doubtful; see the notes after them.", "structure": {"cell": {"a": 11.969, "b": 7.127, "c": 4.799}, "sites": [["Fe", "4c", 0, 0.2392, 0.25], ["Fe", "8e", 0.3293, 0, 0], ["Fe", "8g", 0.1004, 0.8966, 0.25], ["Ge", "4c", 0, 0.5973, 0.25], ["Ge", "8g", 0.1979, 0.2016, 0.25]], "relaxed_in": "r²SCAN", "starting_structure": "a guess, made by putting other elements into another crystal's structure, and relaxing or resizing it with learned potentials"}, "values": {"sites": {"Fe1": {"Vzz_1e21_V_per_m2": 4.45, "asymmetry": 0.29}, "Fe2": {"Vzz_1e21_V_per_m2": -3.34, "asymmetry": 0.54}, "Fe3": {"Vzz_1e21_V_per_m2": -3.02, "asymmetry": 0.07}, "Ge1": {"Vzz_1e21_V_per_m2": 9.51, "asymmetry": 0.55, "Vzz_axis": "along c", "isotope": "73Ge", "quadrupole_coupling_size_MHz": 45.1, "highest_NQR_line_MHz": 7.33}, "Ge2": {"Vzz_1e21_V_per_m2": -9.68, "asymmetry": 0.72, "Vzz_axis": "at 51° to its shortest bond (to Fe)", "isotope": "73Ge", "quadrupole_coupling_size_MHz": 45.9, "highest_NQR_line_MHz": 7.32}}}, "ground_state": {"method": "r²SCAN", "program": "dft", "energy_above_hull_meV_per_atom": 120, "magnetic_order": "antiferromagnetic", "kind_of_order_is_decided_in_this_method": false}, "notes_on_the_results": {"notes": ["By Löwdin's projections, Ge1's p orbital along the axis of Vzz holds 0.97 electrons, and the two across it 1.14 each on average; Ge2's p orbital along the axis of Vzz holds 1.16 electrons, and the two across it 1.05 each on average. These counts move charge from anions to cations, so they compare only between sites with like neighbours, and to about 0.03 electron. In our tests an imbalance of under 0.2 electron followed the gradient poorly.", "At Fe1, Fe2 and Fe3, a coarser mesh of k-points may change the gradient by up to a quarter, or by 0.04 × 10²¹ V/m² where it is small.", "The remaining notes are on the crystal's structure and ground state.", "The crystal's relaxation began in space group P6_3/mcm with 16 atoms in the primitive cell, and didn't keep that symmetry.", "Another structure of this formula, one built by analogy with a form of Ni₅Ge₃, in space group C2/c, lies 60 meV per atom below the crystal.", "The magnetic order is undecided, since the lowest states are too close to rank with confidence.", "Against the structure on which the magnetic orders were first compared, the lowest one's relaxation strains the crystal by up to 2.0% and shifts atoms by up to 0.22 Å."]}, "run_times": {"this_property": ["r²SCAN single point with electric field gradients, 2 runs (32 atoms, spin-polarised): 65 s (120 k-points) and 78 s (240 k-points) on 16 vCPUs (AMD EPYC).", "r²SCAN single point (32 atoms, 210 k-points, spin-polarised): 1.7 min on 16 vCPUs (AMD EPYC).", "Together these used 66 vCPU-minutes."]}}